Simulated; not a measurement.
{"formula": "C16H10CrO6S", "space_group": "P2_1/m", "property": "electric field gradients and quadrupole couplings", "method": {"name": "r²SCAN+rVV10", "program": "dft", "known_error": "In our tests on 74 crystals, 83 quadrupole couplings of various elements lay typically 10% from the measured ones, and within 25% four times in five, though small ones can be far off."}, "notes": ["The gradients are for atoms at rest. Vzz is the tensor's principal value of largest size. A coupling is the size of eQVzz/h, for the isotope's tabulated quadrupole moment Q (Stone, IAEA, INDC(NDS)-0833, 2021). A site's number counts its element's sites in the structure's order.", "Our tests had no ²H. Where water or a CH₃, NH₃ or NH₄ group turns, a measured coupling is an average, and can be far smaller.", "The remaining notes are on the crystal's structure and ground state.", "In a crystal of molecules, the gap in r²SCAN+rVV10 was typically 35 to 45% narrower than by G₀W₀ in our tests."], "caution": "Some of these results are doubtful; see the notes after them.", "structure": {"cell": {"a": 9.034, "b": 7.396, "c": 12.255, "beta": 106.5}, "sites": [["Cr", "2e", 0.2216, 0.25, 0.1521], ["H", "2e", 0.0777, 0.25, 0.5976], ["H", "2e", 0.1538, 0.25, 0.3962], ["H", "2e", 0.1808, 0.25, 0.807], ["H", "2e", 0.4628, 0.25, 0.8983], ["H", "2e", 0.6473, 0.25, 0.7839], ["H", "2e", 0.8354, 0.25, 0.1744], ["H", "4f", 0.1698, 0.6294, 0.7019], ["H", "4f", 0.4281, 0.6295, 0.8454], ["C", "2e", 0.0413, 0.25, 0.033], ["C", "2e", 0.2013, 0.25, 0.6378], ["C", "2e", 0.2593, 0.25, 0.7547], ["C", "2e", 0.2707, 0.25, 0.451], ["C", "2e", 0.3045, 0.25, 0.5708], ["C", "2e", 0.3997, 0.25, 0.4123], ["C", "2e", 0.4103, 0.25, 0.2966], ["C", "2e", 0.4195, 0.25, 0.8064], ["C", "2e", 0.4662, 0.25, 0.6244], ["C", "2e", 0.5241, 0.25, 0.7427], ["C", "2e", 0.6155, 0.25, 0.2043], ["C", "2e", 0.7889, 0.25, 0.2473], ["C", "4f", 0.1394, 0.0636, 0.2225], ["C", "4f", 0.2964, 0.0768, 0.0685], ["O", "2e", 0.558, 0.25, 0.3029], ["O", "2e", 0.9299, 0.25, 0.9581], ["O", "4f", 0.0879, 0.5505, 0.2636], ["O", "4f", 0.3287, 0.5221, 0.0065], ["S", "2e", 0.5702, 0.25, 0.5262]], "relaxed_in": "r²SCAN+rVV10", "starting_structure": "a measured one from the Crystallography Open Database"}, "values": {"sites": {"Cr": {"Vzz_1e21_V_per_m2": 1.28, "asymmetry": 0.94, "isotope": "53Cr", "quadrupole_coupling_size_MHz": 4.66, "highest_NQR_line_MHz": 2.65}, "H1": {"Vzz_1e21_V_per_m2": 2.87, "asymmetry": 0.06, "isotope": "2H", "quadrupole_coupling_size_MHz": 0.198, "highest_NQR_line_MHz": 0.152}, "H2": {"Vzz_1e21_V_per_m2": 2.95, "asymmetry": 0.05, "isotope": "2H", "quadrupole_coupling_size_MHz": 0.204, "highest_NQR_line_MHz": 0.155}, "H3": {"Vzz_1e21_V_per_m2": 2.89, "asymmetry": 0.06, "isotope": "2H", "quadrupole_coupling_size_MHz": 0.2, "highest_NQR_line_MHz": 0.153}, "H4": {"Vzz_1e21_V_per_m2": 2.89, "asymmetry": 0.06, "isotope": "2H", "quadrupole_coupling_size_MHz": 0.2, "highest_NQR_line_MHz": 0.153}, "H5": {"Vzz_1e21_V_per_m2": 2.86, "asymmetry": 0.06, "isotope": "2H", "quadrupole_coupling_size_MHz": 0.198, "highest_NQR_line_MHz": 0.151}, "H6": {"Vzz_1e21_V_per_m2": 2.83, "asymmetry": 0.03, "isotope": "2H", "quadrupole_coupling_size_MHz": 0.195, "highest_NQR_line_MHz": 0.148}, "H7": {"Vzz_1e21_V_per_m2": 2.79, "asymmetry": 0.03, "isotope": "2H", "quadrupole_coupling_size_MHz": 0.193, "highest_NQR_line_MHz": 0.146}, "H8": {"Vzz_1e21_V_per_m2": 2.72, "asymmetry": 0.07, "isotope": "2H", "quadrupole_coupling_size_MHz": 0.188, "highest_NQR_line_MHz": 0.144}, "C1": {"Vzz_1e21_V_per_m2": -6.51, "asymmetry": 0.06}, "C2": {"Vzz_1e21_V_per_m2": 2.91, "asymmetry": 0.26}, "C3": {"Vzz_1e21_V_per_m2": 2.83, "asymmetry": 0.1}, "C4": {"Vzz_1e21_V_per_m2": 2.88, "asymmetry": 0.07}, "C5": {"Vzz_1e21_V_per_m2": 2.26, "asymmetry": 0.33}, "C6": {"Vzz_1e21_V_per_m2": -2.33, "asymmetry": 0.48}, "C7": {"Vzz_1e21_V_per_m2": -5.86, "asymmetry": 0.9}, "C8": {"Vzz_1e21_V_per_m2": 3.18, "asymmetry": 0.02}, "C9": {"Vzz_1e21_V_per_m2": -2.56, "asymmetry": 0.45}, "C10": {"Vzz_1e21_V_per_m2": 2.42, "asymmetry": 0.26}, "C11": {"Vzz_1e21_V_per_m2": 5.25, "asymmetry": 0.08}, "C12": {"Vzz_1e21_V_per_m2": 0.8, "asymmetry": 0.26}, "C13": {"Vzz_1e21_V_per_m2": -7.0, "asymmetry": 0.01}, "C14": {"Vzz_1e21_V_per_m2": -6.84, "asymmetry": 0.07}, "O1": {"Vzz_1e21_V_per_m2": 13.9, "asymmetry": 0.02, "Vzz_axis": "at 29° to its shortest bond (to C)", "isotope": "17O", "quadrupole_coupling_size_MHz": 8.63, "highest_NQR_line_MHz": 2.59}, "O2": {"Vzz_1e21_V_per_m2": 1.04, "asymmetry": 0.39, "Vzz_axis": "along b", "isotope": "17O", "quadrupole_coupling_size_MHz": 0.642, "highest_NQR_line_MHz": 0.187}, "O3": {"Vzz_1e21_V_per_m2": -1.82, "asymmetry": 0.16, "Vzz_axis": "towards a neighbouring C", "isotope": "17O", "quadrupole_coupling_size_MHz": 1.13, "highest_NQR_line_MHz": 0.337}, "O4": {"Vzz_1e21_V_per_m2": 1.2, "asymmetry": 0.95, "Vzz_axis": "at 87° to its shortest bond (to C)", "isotope": "17O", "quadrupole_coupling_size_MHz": 0.746, "highest_NQR_line_MHz": 0.199}, "S": {"Vzz_1e21_V_per_m2": 17.6, "asymmetry": 0.8, "isotope": "33S", "quadrupole_coupling_size_MHz": 29.5, "highest_NQR_line_MHz": 16.2}}}, "ground_state": {"method": "r²SCAN+rVV10", "program": "dft", "energy_above_hull_meV_per_atom": 354, "magnetic_order": "none"}, "notes_on_the_results": {"notes": ["By Löwdin's projections, O1's p orbital along the axis of Vzz holds 1.28 electrons, and the two across it 1.67 each on average; O3's p orbital along the axis of Vzz holds 1.58 electrons, and the two across it 1.49 each on average; O4's p orbital along the axis of Vzz holds 1.49 electrons, and the two across it 1.54 each on average. These counts move charge from anions to cations, so they compare only between sites with like neighbours, and to about 0.03 electron. In our tests such counts followed large changes of a gradient, but not always those of about 10%.", "Where the asymmetry is near 1, Vzz's sign and axis say little.", "The remaining notes are on the crystal's structure and ground state.", "Its volume ends 8% smaller than in the measured structure from which it began. The calculation leaves out thermal and zero-point expansion."]}, "run_times": {"this_property": ["r²SCAN+rVV10 single point with electric field gradients (68 atoms, 60 k-points): 50 s on 16 vCPUs (Intel Xeon).", "r²SCAN+rVV10 single point (68 atoms, 60 k-points): 29 s on 16 vCPUs (AMD EPYC).", "Together these used 21 vCPU-minutes."]}}